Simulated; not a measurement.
{"guest": "Cl", "face": "RuAl(110)", "about": "Cl in place of Ru, from the face inwards. That bears on whether it gathers at the face of a growing film of RuAl, or is buried in it. The face was cut from the crystal with a = 2.99 Å, with Al and Ru outermost. In r²SCAN+rVV10 a thinner clean slab has a lower magnetic state, which isn't used.", "method": "Plane-wave PAW DFT in VASP 6.6.1, with its usual datasets at 450 eV. rev-vdW-DF2 made the structures, from the proposals of the learned potential PET-MAD. RPBE, BEEF-vdW and r²SCAN+rVV10 are single points on those, with all lengths scaled to each one's own lattice. The face is an ideal one, in a small cell with no other defect, and energies are electronic unless they say otherwise. The slab is Al36Ru36, 10.6 Å thick with its lowest 24 atoms held, in a cell of 0.76 nm² by 24.1 Å. Its k-mesh is 3×3 for structures and 4×4 shifted for energies, which are extrapolated from a Gaussian smearing of 0.2 eV, and have a dipole correction. The slab's runs have no spin, and each state was tested for a magnet from one start in rev-vdW-DF2. Against rev-vdW-DF2's, lengths are +1.0% in RPBE, +0.6% in BEEF-vdW, -0.4% in r²SCAN+rVV10. The guest is counted from HCl less ½ H2, in the gas, and the atom that it replaces from solid Ru, which needn't be in equilibrium with this compound.", "search": "One Ru atom was replaced in each of 3 of its planes. At each site, PET-MAD relaxed 32 starts up to 1.5 Å off the site, and DFT the lowest one or two that stayed within 2.4 Å of it and left the other atoms on theirs. Any structure in which whole planes of the film had slid was set aside, even if lower, since these values are for the unfaulted film. The guest may be lower between the atoms, on top of the face, or where a neighbour has filled the site, none of which is sought here, and nor is any barrier.", "known_errors": ["Our check against measurements, mostly quoted ones, had only lone atoms in pure metals, with no halogen and only two on a lattice site. It added the interstitials' zero-point energies. For the deepest H's energy against the enthalpy of solution in the bulk, in 14 cases (H), rev-vdW-DF2 was off by a mean 0.11 eV (24% of their mean size), and by 21% in the changes between them, which met our mark. The first figure is 42% in RPBE, 52% in BEEF-vdW and 23% in r²SCAN+rVV10. For the face's state against the deepest, beside the enthalpy of segregation, in 15 cases (C, S, Si and H), rev-vdW-DF2 was off by a mean 0.29 eV (23% of their mean size), and by 56% in the changes between them, which missed our mark. The first figure is 25% in RPBE, 25% in BEEF-vdW and 30% in r²SCAN+rVV10. Those on a lattice site were off by 0.70 eV (50%) and 0.75 eV (79%), against measurements that we had marked beforehand as weak.", "In random samples, the differences between a case's states and tops moved by a mean 0.01 eV (1% of their mean size) and at most 0.10 eV, in 174 cases, with two more k-points each way in rev-vdW-DF2. Lone atoms' formation energies then moved by a mean 0.01 eV (1% of their mean size) and at most 0.14 eV, in 171 cases. The Bader charges' grid wasn't tested.", "Our DFT code, a second code with its own datasets, differed on the energies between states and tops by a mean 0.02 eV (1% of their mean size) and at most 0.14 eV, in 122 cases, and in r²SCAN+rVV10 by a mean 0.02 eV (1% of their mean size) and at most 0.15 eV, in 122 cases. It didn't repeat the formation energies.", "On lattice sites, a larger slab moved those differences in rev-vdW-DF2 by a mean 0.11 eV (13% of their mean size) and at most 0.53 eV, in 18 cases, and the formation energies by a mean 0.09 eV (5% of their mean size) and at most 0.59 eV, in 20 cases.", "Between the atoms, a larger slab moved those differences in rev-vdW-DF2 by a mean 0.08 eV (4% of their mean size) and at most 0.37 eV, in 9 cases, and the formation energies by a mean 0.05 eV (4% of their mean size) and at most 0.20 eV, in 9 cases.", "With three times the starts, on the same potential, 1 of 119 states and 1 of 15 tops were new or over 0.05 eV lower."], "sites": [{"site_under_the_outermost_atoms_Å": 0.0, "outcome": "No minimum was found with the guest on that site. DFT's starts ended 2 with the guest over 2.4 Å from the site."}, {"site_under_the_outermost_atoms_Å": 2.1, "the_guest_lies": "in the site", "formation_energy_eV": {"rev-vdW-DF2": 2.9, "RPBE": 3.66, "BEEF-vdW": 3.39, "r²SCAN+rVV10": 3.46, "range": "0.76 eV, 23% of their mean size", "signs": "agree"}, "energy_over_that_at_4.2_Å_eV": {"rev-vdW-DF2": -0.27, "RPBE": -0.19, "BEEF-vdW": -0.21, "r²SCAN+rVV10": -0.09, "range": "0.18 eV, 95% of their mean size", "signs": "agree"}, "in_rev-vdW-DF2": {"move_off_the_site_Å": 0.36, "height_over_the_clean_face's_outermost_atoms_Å": -2.48, "nearest_neighbours_Å": {"Al": [2.51, 2.51, 2.71, 2.71, 2.75, 2.75, 2.99, 2.99], "Ru": [2.69, 2.7, 3.02, 3.03]}, "bader_charge_e": -0.89, "largest_move_of_a_film_atom_Å": 0.22, "it_and_its_neighbours_Å": "Cl 0.00 0.00 -2.48; Al -0.55 1.55 -4.37; Al 0.55 -1.56 -4.37; Ru -1.96 -0.69 -4.20; Ru 1.96 0.68 -4.20; Al 1.52 2.20 -2.08; Al -1.52 -2.21 -2.08; Al -2.61 0.76 -2.06; Al 2.61 -0.76 -2.06; Al -0.51 1.40 0.11; Al 0.51 -1.41 0.11; Ru -1.00 2.83 -2.11; Ru 1.01 -2.84 -2.11"}}, {"site_under_the_outermost_atoms_Å": 4.2, "the_guest_lies": "in the site", "formation_energy_eV": {"rev-vdW-DF2": 3.17, "RPBE": 3.85, "BEEF-vdW": 3.6, "r²SCAN+rVV10": 3.56, "range": "0.68 eV, 19% of their mean size", "signs": "agree"}, "in_rev-vdW-DF2": {"move_off_the_site_Å": 0.65, "height_over_the_clean_face's_outermost_atoms_Å": -3.67, "nearest_neighbours_Å": {"Al": [2.36, 2.63, 2.65, 2.66], "Ru": [2.57, 2.59, 2.63]}, "bader_charge_e": -0.86, "largest_move_of_a_film_atom_Å": 0.44, "it_and_its_neighbours_Å": "Cl 0.00 0.00 -3.67; Al -0.46 1.31 -1.76; Ru 2.00 0.38 -2.10; Ru -1.82 -0.96 -2.10; Ru -0.87 2.43 -4.14; Al 1.69 1.94 -4.22; Al 0.66 -1.90 -1.95; Al -2.57 0.42 -4.23"}}], "run_times": ["rev-vdW-DF2 single points on a crystal at several volumes in VASP, 2 runs (2 atoms): 370 to 379 s each on 16 vCPUs (AMD EPYC).", "RPBE single points on a crystal at several volumes in VASP, 2 runs (2 atoms): 29 to 45 s each on 16 vCPUs (AMD EPYC).", "BEEF-vdW single points on a crystal at several volumes in VASP, 2 runs (2 atoms): 378 to 384 s each on 16 vCPUs (AMD EPYC).", "r²SCAN+rVV10 single points on a crystal at several volumes in VASP, 2 runs (2 atoms): 96 to 132 s each on 16 vCPUs (AMD EPYC).", "a search with the learned potential PET-MAD, 4 runs (72 atoms): 50 to 83 s each on 16 vCPUs (AMD EPYC).", "rev-vdW-DF2 relaxation of a slab in VASP, with the learned potential PET-MAD choosing the steps, 6 runs (72 atoms): 670 to 2,795 s each on 16 vCPUs (AMD EPYC, Intel Xeon).", "rev-vdW-DF2 single point on a slab in VASP, with Bader's charges by critic2, 3 runs (72 atoms): 537 to 690 s each on 16 vCPUs (AMD EPYC, Intel Xeon).", "RPBE, BEEF-vdW and r²SCAN+rVV10 single points on a slab in VASP, 3 runs (72 atoms): 2,503 to 4,179 s each on 16 vCPUs (AMD EPYC, Intel Xeon).", "rev-vdW-DF2 test for spin in VASP, 3 runs (72 atoms): 1,694 to 2,935 s each on 16 vCPUs (AMD EPYC, Intel Xeon).", "rev-vdW-DF2 relaxation of a molecule, and its single points in four functionals, in VASP, 2 runs (2 atoms): 132 to 182 s each on 16 vCPUs (AMD EPYC)."]}